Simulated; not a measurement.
{"formula": "SrVO3", "space_group": "P2_1/m", "property": "lattice thermal conductivity", "of": {"temperature_K": 300}, "method": {"name": "the phonons' Boltzmann equation with three-phonon, four-phonon and isotope scattering but none by spins, and wave-like tunnelling between branches, on forces from r²SCAN+U", "program": "The DFT code, phono3py 4.13 and FourPhonon 1.3, with our own scripts for the force constants", "known_error": "In our test of r²SCAN near 300 K on 44 crystals that are bonded in three dimensions, it lay typically 13% above single crystals' measured values and 50% above polycrystals', and one in ten was off by a factor of 2. None of those was a metal or a magnet, or held hydrogen."}, "notes": ["The crystal is taken as perfectly ordered, and any mixing of its elements on one kind of site, as in a solid solution, would usually lower the conductivity, and greatly if their masses differ widely.", "The conductivity is a mean over directions, for the perfect lattice as it is at 0 K, whether or not that survives to this temperature.", "The force constants were fitted to the forces in 142 randomly displaced supercells, with Born charges found by perturbation theory with PBEsol+U, on the crystal as relaxed in that, with a U of 2.4 eV on V.", "The forces are those of the ferromagnetic state that was calculated, at 0 K. Heat that the spins carry is left out, and so is their scattering of phonons. That scattering would lower the lattice's part, above all where the spins are disordered. In our test at 300 K, MnF₂, MnO and MnTe, and NiO and Fe₂O₃ with a U, came out at 0.7 to 1.4 times their measured conductivities, but Cr₂O₃ at 3.4 times.", "The strongest bonds set the cubic forces' share, which says little of a loosely held atom.", "The carriers' medians are weighted by the heat that each mode carries, and that of the free path needn't be the product of the other two. These medians follow whichever modes still carry the heat, so more scattering can raise them.", "The carriers' speed along a direction is only its part that way, and the figures that name no direction are of the mean.", "Branches are counted from the lowest at each wavevector.", "The phonons' mesh has 1,053 wavevectors, and a listed mode's share of the heat is that of all its equivalent wavevectors together. The modes nearest Γ also stand for the longer waves that the mesh misses, so their shares, and those of the lowest frequencies, depend on the mesh.", "Tunnelling between branches is in the conductivity, and is left out of the shares of the heat and of the medians.", "The grains' walls are taken to scatter every phonon. The values by axis within one grain have the bulk crystal's tunnelling.", "The heat capacity and the diffusivity too are the vibrations' alone.", "Wavevectors q are in the reciprocal axes of the conventional cell.", "The remaining notes are on the crystal's structure and ground state.", "r²SCAN+U can choose the wrong magnetic order, or give one to a crystal that really has none.", "A U can give moments to a compound with one d electron that really has none, as it does the metal SrVO₃, and VO₂, whose ions really pair."], "caution": "The crystal's structure or ground state is in some doubt; see the notes after the results.", "structure": {"cell": {"a": 5.842, "b": 4.006, "c": 6.907, "beta": 110.38}, "sites": [["Sr", "2e", 0.0145, 0.25, 0.2623], ["V", "2e", 0.4976, 0.25, 0.8392], ["O", "2e", 0.2082, 0.25, 0.6437], ["O", "2e", 0.5169, 0.25, 0.1178], ["O", "2e", 0.7943, 0.25, 0.8355]], "relaxed_in": "r²SCAN+U (U = 1 eV on V)", "starting_structure": "a calculated one from the Open Quantum Materials Database"}, "values": {"conductivity_W_per_m_K": 4.7, "conductivity_by_axis_W_per_m_K": {"a": 4.2, "b": 6.5, "c": 3.2}, "principal_conductivities_W_per_m_K": [3.2, 4.4, 6.5], "isotopically_pure_conductivity_W_per_m_K": 4.7, "conductivity_in_100_nm_grains_W_per_m_K": 3.2, "conductivity_by_axis_within_one_100_nm_grain_W_per_m_K": {"a": 3.0, "b": 4.8, "c": 1.8}, "frequency_below_which_heat_is_carried_in_100_nm_grains_cm-1": {"50%": 79, "90%": 369}, "percent_of_heat_by_the_lowest_three_branches_in_100_nm_grains": 62, "lattice_thermal_diffusivity_mm2_per_s": 2.2, "isochoric_heat_capacity_MJ_per_m3_K": 2.13, "heat_carriers": {"median_free_path_nm": 31, "median_speed_km_per_s": 3.0, "median_lifetime_ps": 8.7, "percent_of_heat_capacity_that_carries_half_the_heat": 0.77}, "heat_carriers_along_the_best_direction": {"median_speed_km_per_s": 2.7, "median_lifetime_ps": 6.0, "percent_of_heat_capacity_that_carries_half_the_heat": 0.76}, "heat_carriers_along_the_worst_direction": {"median_speed_km_per_s": 2.3, "median_lifetime_ps": 19, "percent_of_heat_capacity_that_carries_half_the_heat": 0.12}, "frequency_below_which_heat_is_carried_cm-1": {"50%": 59, "90%": 294}, "percent_of_heat_by_frequency_cm-1": {"0 to 50": 41, "50 to 100": 32, "100 to 150": 10, "150 to 200": 4, "200 to 250": 2, "250 to 300": 1, "300 to 350": 2, "350 to 400": 2, "400 to 450": 1, "450 to 500": 1, "over 500": 4}, "percent_of_heat_by_branch": {"1": 25, "2": 27, "3": 22, "4": 2, "5": 3, "6": 2, "7 to 30": 19}, "modes_that_carry_the_most_heat": [{"branch": 2, "at": "q = (0, 0, 1/9)", "equivalent_wavevectors": 2, "frequency_cm-1": 16, "speed_km_per_s": 2.8, "lifetime_ps": 330, "percent_of_heat": 5.0}, {"branch": 1, "at": "q = (0, 1/13, 0)", "equivalent_wavevectors": 2, "frequency_cm-1": 19, "speed_km_per_s": 3.1, "lifetime_ps": 160, "percent_of_heat": 3.6}, {"branch": 1, "at": "q = (0, 0, 1/9)", "equivalent_wavevectors": 2, "frequency_cm-1": 14, "speed_km_per_s": 2.4, "lifetime_ps": 280, "percent_of_heat": 3.0}, {"branch": 3, "at": "q = (0, 1/13, 1/9)", "equivalent_wavevectors": 4, "frequency_cm-1": 52, "speed_km_per_s": 6.1, "lifetime_ps": 19, "percent_of_heat": 2.6}, {"branch": 3, "at": "q = (1/9, 0, 0)", "equivalent_wavevectors": 2, "frequency_cm-1": 41, "speed_km_per_s": 5.9, "lifetime_ps": 32, "percent_of_heat": 2.4}, {"branch": 3, "at": "q = (0, 1/13, 0)", "equivalent_wavevectors": 2, "frequency_cm-1": 45, "speed_km_per_s": 6.7, "lifetime_ps": 22, "percent_of_heat": 2.3}, {"branch": 3, "at": "q = (1/9, 1/13, 0)", "equivalent_wavevectors": 4, "frequency_cm-1": 63, "speed_km_per_s": 6.6, "lifetime_ps": 11, "percent_of_heat": 1.8}, {"branch": 3, "at": "q = (1/9, 0, −1/9)", "equivalent_wavevectors": 2, "frequency_cm-1": 36, "speed_km_per_s": 5.1, "lifetime_ps": 30, "percent_of_heat": 1.7}], "heat_capacity_weighted_anharmonic_linewidth_percent_of_frequency": 3.0, "cubic_forces_at_classical_thermal_displacements_percent_of_harmonic": 16, "four_phonon_percent_of_heat_carrying_phonons_scattering": 8, "tunnelling_percent_of_conductivity": 7}, "ground_state": {"method": "r²SCAN+U", "program": "dft", "energy_above_hull_meV_per_atom": 24, "magnetic_order": "ferromagnetic", "kind_of_order_is_decided_in_this_method": false}, "notes_on_the_results": {"notes": ["The direction of the lowest principal value lies 3° from c.", "The conductivity would be 9% higher without four-phonon scattering, and unchanged in the relaxation-time approximation.", "Our own correction for the longest sound waves, which phono3py's mesh samples poorly, gives 13% of the conductivity.", "Tunnelling isn't calculated again for the mean values without four-phonon scattering, with one isotope of each element and in grains, but is held at 0.31 W/(m K).", "By the fitted force constants, the lowest optical mode at Γ is 100 cm⁻¹, moving the atoms mostly along a, with 83% of its kinetic energy on Sr; and the lowest mode of the waves that double the cell, at q = (0, 0, 1/2), is 43 cm⁻¹, moving the atoms mostly along a, with 44% of its kinetic energy on Sr, 31% on V and 25% on O.", "A separate calculation of its harmonic spectrum, by frozen waves, found no imaginary mode at its own wavevectors.", "The remaining notes are on the crystal's structure and ground state.", "The crystal lies 24 meV per atom above another structure of this formula, one built by analogy with a form of CaVO₃, in space group Cmmm.", "Another structure of this formula, a measured one (COD 1512117) in space group Pm-3m, lies 12 meV per atom below the crystal.", "The magnetic order is undecided, since the lowest states are too close to rank with confidence.", "The gap depends on the order: in r²SCAN+U and on the same k-points, another state, with opposed spins and no net moment, has a gap that is 0.08 eV wider."]}, "run_times": {"this_property": ["Drawing of randomly displaced supercells: 1 s on 4 vCPUs (AMD EPYC).", "r²SCAN+U single point, 146 runs (spin-polarised): from 10 s (30 atoms, 12 k-points) to 77 s (50 atoms, 32 k-points) on 16 vCPUs (AMD EPYC), summing to 70 min.", "PBEsol+U single point, 5 runs (10 atoms, spin-polarised): from 6 s (36 k-points, light settings) to 20 s (240 k-points) on 4 vCPUs (AMD EPYC), summing to 53 s.", "PBEsol+U search for the lowest filling of the orbitals, 2 runs (10 atoms, spin-polarised, light settings): 5 s (16 k-points) and 8 s (18 k-points) on 4 vCPUs (AMD EPYC).", "PBEsol+U relaxation (10 atoms, 72 k-points, spin-polarised, 7 steps): 20 s on 4 vCPUs (AMD EPYC).", "PBEsol+U single point with band energies (10 atoms, 240 k-points, bands at 130 k-points, spin-polarised): 13 s on 16 vCPUs (AMD EPYC).", "PBEsol+U single point with band energies (10 atoms, 240 k-points, bands at 15 k-points, spin-polarised): 18 s on 4 vCPUs (AMD EPYC).", "PBEsol+U DFPT permittivity and Born charges with their ground state (10 atoms, 168 k-points, 448-point k-mesh for the field's response in a reduced basis, 840-point k-mesh for the sum of the electric susceptibility, spin-polarised): 3.0 min on 16 vCPUs (AMD EPYC).", "phono3py and FourPhonon, phonon Boltzmann transport with three-phonon scattering and randomly sampled four-phonon processes, after a fit of force constants to given forces (10 atoms, 1,053 three-phonon q-points): 4.5 min on 16 vCPUs (Intel Xeon).", "Together these used 21 vCPU-hours."]}}